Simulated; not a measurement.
{"formula": "SnPO4", "space_group": "P2_1/c", "property": "spin–orbit splittings at the band edges", "method": {"name": "r²SCAN with spin–orbit coupling", "program": "dft", "known_error": "In our tests on 11 semiconductors with no atom heavier than tellurium, r²SCAN's split-off energies were typically 5% under the measured ones (in Carrier and Wei, arXiv:cond-mat/0403409), while its gaps are usually too narrow, and its spin splittings have had only one test against measurement (Sakano et al., arXiv:1205.3005)."}, "notes": ["The bands, and so the gap, were made self-consistent with spin–orbit coupling, with no atom moved.", "The crystal has an inversion, which with time reversal keeps every level twofold, so no band's spins are split.", "Coordinates of k are in the reciprocal axes of the conventional cell.", "The remaining notes are on the crystal's structure and ground state.", "The gap in r²SCAN is typically 20 to 30% too narrow, by our tests."], "caution": "The crystal's structure or ground state is in some doubt; see the notes after the results.", "values": {"r²SCAN_gap_without_the_coupling_eV": 4.02, "r²SCAN_gap_with_the_coupling_eV": 4.0, "valence_top_at": "zone-boundary point k = (0.5, 0, 0)", "conduction_bottom_at": "near k = (0.04, 0, 0.42)", "valence_spin_splitting_meV": 0, "valence_spin_splitting_coefficient_α_eV_Å": 0, "conduction_spin_splitting_meV": 0, "conduction_spin_splitting_coefficient_α_eV_Å": 0}, "structure": {"cell": {"a": 4.882, "b": 15.014, "c": 9.921, "beta": 117.6}, "sites": [["Sn", "4e", 0.0931, 0.099, 0.4213], ["Sn", "4e", 0.1766, 0.1415, 0.9481], ["P", "4e", 0.1795, 0.7395, 0.8922], ["P", "4e", 0.4607, 0.524, 0.7048], ["O", "4e", 0.0254, 0.6786, 0.4212], ["O", "4e", 0.068, 0.7327, 0.719], ["O", "4e", 0.1168, 0.6539, 0.955], ["O", "4e", 0.1252, 0.5423, 0.6727], ["O", "4e", 0.3258, 0.0055, 0.624], ["O", "4e", 0.4226, 0.1071, 0.84], ["O", "4e", 0.4663, 0.2517, 0.5355], ["O", "4e", 0.4719, 0.0613, 0.1219]], "relaxed_in": "r²SCAN", "starting_structure": "a guess, made by putting other elements into another crystal's structure, and relaxing or resizing it with learned potentials"}, "ground_state": {"method": "r²SCAN", "program": "dft", "energy_above_hull_meV_per_atom": 0, "magnetic_order": "none"}, "notes_on_the_results": {"notes": ["Without the coupling, neither edge is a threefold level that lies clear of the other bands, so no split-off energy is given.", "The remaining notes are on the crystal's structure and ground state.", "Learned potentials relaxed some other structures of this formula and put them higher, and DFT didn't calculate them, so one may still be lower."]}, "run_times": {"this_property": ["r²SCAN+SOC single point with band energies (48 atoms, 16 k-points, with a search for the band edges over many further k-points): 43 s on 16 vCPUs (AMD EPYC)."]}}